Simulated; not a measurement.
{"title": "On bare bixbyite Y₂O₃(111), WF₆ converts the oxide: one Y atom leaves with F ligands, and the rest of the reagent stays", "sort": "conversion", "process": "A model of a step in thermal atomic layer etching. Materials and reagents are varied systematically, so this pair needn't be a known or workable etch.", "surface": "bare bixbyite Y₂O₃(111). The reacting atom is one of the top Y atoms, chosen for its low coordination. It starts with 5 O as neighbours.", "notation": "Each energy is that of its equation's right side less the left, so it's negative where energy is released. What isn't in square brackets is a gas.", "series": [{"series": "On oxides, WF₆ converts the oxide: a metal atom leaves with F ligands, and the rest of the reagent stays", "what_changes": "the surface", "here": "bare bixbyite Y₂O₃(111)"}, {"series": "On the (111) face of a bixbyite oxide, WF₆ converts the oxide: a metal atom leaves with F ligands, and the rest of the reagent stays", "what_changes": "the compound", "here": "Y₂O₃"}, {"series": "On bare bixbyite Y₂O₃(111), a reagent converts the oxide: one Y atom leaves with F ligands, and the rest of the reagent stays", "what_changes": "the reagent", "here": "WF₆"}], "method": {"slab": "The slab was cut from the bulk crystal, with 3 trilayers, of which the lowest is held. Its back is bare and relaxed. For this record DFT relaxed all but the 40 held atoms of the slab's 120 (Y₄₈O₇₂), in a periodic cell of 14.97 by 14.97 Å at 120° (1.94 nm²) that is 27.5 Å high.", "dft": "Plane-wave PAW DFT in our DFT code, with a cutoff of 570 eV (around which the plane waves fade out), the Γ point alone, Gaussian smearing of 0.02 eV and a dipole correction. Each gas is one molecule in a box, at the same cutoff. Structures were converged on r²SCAN+rVV10's own forces, to 0.03 eV/Å unless a doubt says otherwise, by our optimiser, in which a learned potential only chooses the next point. Each energy is then a single point with a search for lower electronic states, magnetic ones included. The values in HSE06-D3(BJ), rev-vdW-DF2, RPBE and ωB97M-V are such single points on r²SCAN+rVV10's structures, and not those methods' own minima or saddles. RPBE has no dispersion term, so can put a state that dispersion binds, as it does a large adsorbed molecule, far too high.", "search": "Each changed surface was searched with the potential PET-MAD-S 1.6, learned from r²SCAN without spin, with D3(BJ) added, in 432 relaxations from random starts, short hot dynamics, ligands placed anew and hops of anions. Only forms in which every ligand is whole and bonded to some metal atom or the new centre, and no other metal atom has moved by over 1.6 Å, were counted. Those counts include a deeper search, from new starts and with more moves of anions, for the surface with 1 W in place of its Y atom, and 3 F adsorbed. Molecules' shapes and spins were searched with the learned potential OrbMol-v2. DFT relaxed the lowest one or few of each, and its own lowest is given. A lower form may exist."}, "known_errors": ["This sort of step hasn't been checked against measurements on surfaces.", "A search with twice the effort and another seed led DFT to a form of one of the changed surfaces over 0.1 eV lower in 11 of 46 repeated cases (by up to 1.33 eV). Those repeats were made without any deeper search. On halides, slabs with 1.5 to 2.1 times the atoms changed 12 cases' energies by 0.076 eV on average (2.1% of their mean size), and by at most 0.22. VASP, on the same structures and where it found the same total moments, changed 26 cases' energies by 0.035 eV on average (1.3% of their mean size), and by at most 0.18. A finer k-mesh changed 24 cases' energies by 0.007 eV on average (0.2% of their mean size), and by at most 0.08.", "With two or more ligands on the atom, one search alone can miss a far lower form. ", "Molecules and crystals passed our check of the changes between like cases, against measured or tabulated enthalpies, which include the vibrations that these energies lack. r²SCAN+rVV10's mean errors, with their shares of the enthalpies' mean size, were 0.17 eV (5%) for 19 sublimations of halides, 0.10 eV (9%) for 13 gaseous dimers and adducts, 0.31 eV (33%) for 9 gas reactions that each exchange two to four F for Cl (half of it from InF₃ alone) and 0.33 eV (35%) for 4 reactions that form gaseous acetylacetonates. In the first two groups its values mostly lie above the enthalpies. On r²SCAN+rVV10's structures the four shares were 4, 8, 50 and 52% in HSE06-D3(BJ); 11, 10, 39 and 46% in rev-vdW-DF2; 43, 42, 41 and 53% in RPBE; 4, 5, 35 and 24% in ωB97M-V.", "Energies are electronic ones, extrapolated to no smearing, with no zero-point, thermal or entropy terms and no spin–orbit coupling. They hold for this slab and coverage, and the slab's size wasn't varied for this case.", "These are differences between minima. No barrier was calculated, nor any decomposition of the ligands, and each gas is the one written molecule, though some would condense or form larger ones.", "A conversion counts from the free reagent and the bare surface, so it includes the binding of all that stays. The merely adsorbed reagent may lie far lower, so a negative value doesn't show that the oxide is etched."], "values": [{"quantity": "energy of the conversion", "definition": "[the starting surface] + WF₆ → [the surface with 1 W in place of its Y atom, and 3 F adsorbed] + YF₃", "eV": {"r²SCAN+rVV10": -4.83, "HSE06-D3(BJ)": -4.9, "rev-vdW-DF2": -4.69, "RPBE": -4.77, "ωB97M-V": -5.17}, "agreement": "The 4 methods with dispersion agree on the sign, and span 0.48 eV, or 10% of r²SCAN+rVV10's value. RPBE, without dispersion, has the same sign as r²SCAN+rVV10."}], "states": {"about": "All of these are r²SCAN+rVV10's, unless a key names another method. An atom's number is its place in the cell, and a bonded neighbour is any atom within about 1.3 times the sum of the covalent radii. A slab's gap and edges are those of the whole thin slab at its k-points, surface states and underside included, so they aren't the material's own. Where a molecule has no bound empty level, its LUMO is a state of its box. The dipole is the whole cell's, and is positive where its positive end is on top. Numbers differ from state to state. Positions are those of the reacting atom, its ligands and their bonded neighbours, or of the atoms around a vacancy, with the vacuum along +z.", "each": [{"state": "the starting surface", "formula": "Y₄₈O₇₂", "bonded_neighbours_Å": {"Y106": "O115 2.18, O80 2.20, O111 2.24, O109 2.24, O88 2.40"}, "bonds_that_tie_it_to_the_surface_Å": {"Y106": [2.18, 2.2, 2.24, 2.24, 2.4]}, "bader_charges_e": {"Y106": 2.19}, "gap_eV": {"r²SCAN+rVV10": 3.51, "HSE06-D3(BJ)": 4.38}, "band_edges_from_the_vacuum_eV": {"r²SCAN+rVV10": {"highest_filled": -5.7, "lowest_empty": -2.19}, "HSE06-D3(BJ)": {"highest_filled": -6.37, "lowest_empty": -1.99}}, "dipole_e_Å": 0.0}, {"state": "WF₆", "formula": "WF₆", "bonded_neighbours_Å": {"W1": "F2 1.84, F3 1.84, F7 1.84, F5 1.84, F4 1.84, F6 1.84"}, "bader_charges_e": {"W1": 3.51, "F7": -0.58}}, {"state": "the surface with 1 W in place of its Y atom, and 3 F adsorbed", "formula": "WY₄₇O₇₂F₃", "other_starts_relaxed_by_dft_lie_higher_by_eV": [0.0, 0.32], "bonded_neighbours_Å": {"W120": "O114 1.81, O108 1.83, O110 1.83, O80 1.87, O88 2.06"}, "bonds_that_tie_it_to_the_surface_Å": {"W120": [1.81, 1.83, 1.83, 1.87, 2.06]}, "ligands'_bonds_to_metal_atoms_Å": ["F: F121–Y99 2.30, F121–Y103 2.35", "F: F122–Y96 2.52, F122–Y101 2.36, F122–Y107 2.56", "F: F123–Y94 2.53, F123–Y102 2.42, F123–Y105 2.48"], "bader_charges_e": {"W120": 3.01, "F121": -0.85, "F122": -0.86, "F123": -0.86, "sum over the ligands": -2.57}, "gap_eV": {"r²SCAN+rVV10": 3.06, "HSE06-D3(BJ)": 4.09}, "band_edges_from_the_vacuum_eV": {"r²SCAN+rVV10": {"highest_filled": -6.05, "lowest_empty": -2.98}, "HSE06-D3(BJ)": {"highest_filled": -6.71, "lowest_empty": -2.62}}, "dipole_e_Å": -0.45}, {"state": "YF₃", "formula": "YF₃", "bonded_neighbours_Å": {"Y1": "F2 1.99, F4 1.99, F3 1.99"}, "bader_charges_e": {"Y1": 2.32, "F2": -0.77, "F3": -0.77, "F4": -0.77}, "homo_lumo_gap_eV": {"r²SCAN+rVV10": 6.48, "HSE06-D3(BJ)": 7.48}}]}, "run_times": ["r²SCAN+rVV10 relaxation in our DFT code, with the learned potential PET-MAD choosing the steps, 4 runs (120 to 123 atoms): 65 to 183 s each on 16 vCPUs (AMD EPYC, Intel Xeon).", "r²SCAN+rVV10 single point in our DFT code, with a search for lower electronic states, 4 runs (120 to 123 atoms): 146 to 198 s each on 16 vCPUs (AMD EPYC, Intel Xeon).", "search for low forms with the learned potential PET-MAD and D3(BJ), 4 runs (122 to 123 atoms): 1,628 to 3,117 s each on 16 vCPUs (AMD EPYC).", "search for low forms with the learned potential PET-MAD and D3(BJ) (120 atoms): 2,345 s on 32 vCPUs (AMD EPYC).", "rev-vdW-DF2 single point in our DFT code, with a search for lower electronic states, 2 runs (120 to 123 atoms): 72 to 75 s each on 16 vCPUs (AMD EPYC).", "RPBE single point in our DFT code, with a search for lower electronic states, 2 runs (120 to 123 atoms): 55 to 60 s each on 16 vCPUs (AMD EPYC).", "HSE06-D3(BJ) single point in our DFT code, with a search for lower electronic states, 2 runs (120 to 123 atoms): 18 to 22 s each on one H200.", "ωB97M-V single point in our DFT code, with a search for lower electronic states, 2 runs (120 to 123 atoms): 44 to 52 s each on one H200.", "search for a molecule's low forms with the learned potential OrbMol-v2, 2 runs (4 to 7 atoms): 13 to 25 s each on 8 vCPUs (AMD EPYC, Intel Xeon).", "r²SCAN+rVV10 relaxation of a molecule in our DFT code, with the learned potential OrbMol-v2 choosing the steps, 2 runs (4 to 7 atoms): 16 to 17 s each on 16 vCPUs (AMD EPYC).", "r²SCAN+rVV10 single point of a molecule in our DFT code, with a search for lower electronic states, 2 runs (4 to 7 atoms): 41 s each on 8 vCPUs (AMD EPYC).", "rev-vdW-DF2 single point of a molecule in our DFT code, with a search for lower electronic states, 2 runs (4 to 7 atoms): 20 to 24 s each on 8 vCPUs (AMD EPYC).", "RPBE single point of a molecule in our DFT code, with a search for lower electronic states, 2 runs (4 to 7 atoms): 12 to 15 s each on 8 vCPUs (AMD EPYC).", "HSE06-D3(BJ) single point of a molecule in our DFT code, with a search for lower electronic states (7 atoms): 8 s on one H200.", "ωB97M-V single point of a molecule in our DFT code, with a search for lower electronic states (7 atoms): 12 s on one H200.", "HSE06-D3(BJ) single point of a molecule in our DFT code, with a search for lower electronic states (4 atoms): 25 s on 8 vCPUs (AMD EPYC).", "ωB97M-V single point of a molecule in our DFT code, with a search for lower electronic states (4 atoms): 103 s on 8 vCPUs (AMD EPYC)."]}